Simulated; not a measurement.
{"formula": "ZnTe", "space_group": "P6_422", "property": "lattice thermal conductivity", "of": {"temperature_K": 300}, "method": {"name": "the phonons' Boltzmann equation with three-phonon, four-phonon and isotope scattering, and wave-like tunnelling between branches, on forces from r²SCAN+rVV10", "program": "The DFT code, phono3py 4.13 and FourPhonon 1.3, with our own scripts for the force constants", "known_error": "In our test of r²SCAN near 300 K on 44 crystals that are bonded in three dimensions, it lay typically 13% above single crystals' measured values and 50% above polycrystals', and one in ten was off by a factor of 2."}, "notes": ["The conductivity is a mean over directions, for the perfect lattice as it is at 0 K, whether or not that survives to this temperature.", "The force constants were fitted to the forces in 124 randomly displaced supercells, with Born charges found by perturbation theory with r²SCAN.", "The strongest bonds set the cubic forces' share, which says little of a loosely held atom.", "The carriers' medians are weighted by the heat that each mode carries, and that of the free path needn't be the product of the other two. These medians follow whichever modes still carry the heat, so more scattering can raise them.", "Branches are counted from the lowest at each wavevector.", "The phonons' mesh has 2,023 wavevectors, and a listed mode's share of the heat is that of all its equivalent wavevectors together. The modes nearest Γ also stand for the longer waves that the mesh misses, so their shares, and those of the lowest frequencies, depend on the mesh.", "Tunnelling between branches is in the conductivity, and is left out of the shares of the heat and of the medians.", "The grains' walls are taken to scatter every phonon. The values by axis within one grain have the bulk crystal's tunnelling.", "Wavevectors q are in the reciprocal axes of the conventional cell.", "The values leave out spin–orbit coupling.", "The remaining notes are on the crystal's structure and ground state.", "Without spin–orbit coupling, a narrow gap in r²SCAN+rVV10 of a compound of Sb, Te, Hg or Tl can be too wide as well as too narrow.", "With spin–orbit coupling a gap in r²SCAN+rVV10 is usually too narrow, so it needn't be nearer the real one than the gap without."], "caution": "Some of these results are doubtful; see the notes after them.", "values": {"conductivity_W_per_m_K": 4.3, "conductivity_by_axis_W_per_m_K": {"a": 4.1, "b": 4.1, "c": 4.7}, "isotopically_pure_conductivity_W_per_m_K": 4.4, "conductivity_in_100_nm_grains_W_per_m_K": 2.6, "conductivity_by_axis_within_one_100_nm_grain_W_per_m_K": {"a": 2.3, "b": 2.3, "c": 3.0}, "frequency_below_which_heat_is_carried_in_100_nm_grains_cm-1": {"50%": 53, "90%": 103}, "percent_of_heat_by_the_lowest_three_branches_in_100_nm_grains": 55, "lattice_thermal_diffusivity_mm2_per_s": 2.8, "isochoric_heat_capacity_MJ_per_m3_K": 1.57, "heat_carriers": {"median_free_path_nm": 46, "median_speed_km_per_s": 2.0, "median_lifetime_ps": 23, "percent_of_heat_capacity_that_carries_half_the_heat": 1.0}, "frequency_below_which_heat_is_carried_cm-1": {"50%": 40, "90%": 93}, "percent_of_heat_by_frequency_cm-1": {"0 to 20": 15, "20 to 40": 36, "40 to 60": 22, "60 to 80": 10, "80 to 100": 11, "100 to 120": 3, "over 120": 3}, "percent_of_heat_by_branch": {"1": 28, "2": 17, "3": 25, "4": 3, "5": 1, "6": 2, "7 to 18": 24}, "modes_that_carry_the_most_heat": [{"branch": 3, "at": "q = (1/17, 0, 0)", "equivalent_wavevectors": 6, "frequency_cm-1": 20, "speed_km_per_s": 3.8, "lifetime_ps": 170, "percent_of_heat": 8.4}, {"branch": 1, "at": "q = (1/17, 0, 1/7)", "equivalent_wavevectors": 12, "frequency_cm-1": 15, "speed_km_per_s": 2.0, "lifetime_ps": 250, "percent_of_heat": 6.2}, {"branch": 1, "at": "q = (1/17, 0, 0)", "equivalent_wavevectors": 6, "frequency_cm-1": 12, "speed_km_per_s": 2.1, "lifetime_ps": 200, "percent_of_heat": 3.1}, {"branch": 3, "at": "q = (0, 0, 1/7)", "equivalent_wavevectors": 2, "frequency_cm-1": 20, "speed_km_per_s": 4.0, "lifetime_ps": 160, "percent_of_heat": 3.0}, {"branch": 3, "at": "q = (1/17, 0, 1/7)", "equivalent_wavevectors": 12, "frequency_cm-1": 29, "speed_km_per_s": 4.0, "lifetime_ps": 26, "percent_of_heat": 2.4}, {"branch": 3, "at": "q = (1/17, 1/17, 0)", "equivalent_wavevectors": 6, "frequency_cm-1": 35, "speed_km_per_s": 3.6, "lifetime_ps": 56, "percent_of_heat": 1.9}, {"branch": 2, "at": "q = (1/17, 0, 1/7)", "equivalent_wavevectors": 12, "frequency_cm-1": 16, "speed_km_per_s": 2.2, "lifetime_ps": 55, "percent_of_heat": 1.6}, {"branch": 3, "at": "q = (1/17, 1/17, 1/7)", "equivalent_wavevectors": 12, "frequency_cm-1": 41, "speed_km_per_s": 3.7, "lifetime_ps": 23, "percent_of_heat": 1.6}], "heat_capacity_weighted_anharmonic_linewidth_percent_of_frequency": 2.3, "cubic_forces_at_classical_thermal_displacements_percent_of_harmonic": 22, "four_phonon_percent_of_heat_carrying_phonons_scattering": 10, "tunnelling_percent_of_conductivity": 3}, "measured": ["Measured on ZnTe (F-43m): thermal conductivity 18 W/(m K) (300 K).", "Measured on ZnTe (cubic, F-43m): thermal conductivity 0.18 W/(cm K) (300 K).", "Measured on ZnTe (F-43m): thermal conductivity 13.21 W/(m K) (295 K, photopyroelectric diffusivity and effusivity).", "Measured on ZnTe (cubic, F-43m): thermal conductivity 0.18 W/(cm K), or 18 W/(m K) (300 K).", "Measured on ZnTe (F-43m): thermal conductivity 0.18 W/(cm K) (300 K, lattice part)."], "structure": {"cell": {"a": 4.272, "c": 9.674}, "sites": [["Zn", "3c", 0.5, 0, 0], ["Te", "3d", 0.5, 0, 0.5]], "relaxed_in": "r²SCAN+rVV10", "starting_structure": "a calculated one from the Materials Project"}, "ground_state": {"method": "r²SCAN+rVV10", "program": "dft", "energy_above_hull_meV_per_atom": 141, "magnetic_order": "none"}, "notes_on_the_results": {"notes": ["The conductivity would be 11% higher without four-phonon scattering, and 1% lower in the relaxation-time approximation.", "Our own correction for the longest sound waves, which phono3py's mesh samples poorly, gives 11% of the conductivity.", "Tunnelling isn't calculated again for the mean values without four-phonon scattering, with one isotope of each element and in grains, but is held at 0.15 W/(m K).", "By the fitted force constants, the lowest optical mode at Γ is 51 cm⁻¹, moving the atoms mostly perpendicular to c, with 71% of its kinetic energy on Zn and 29% on Te; and the lowest mode of the waves that double the cell, at A, is 35 cm⁻¹, moving the atoms mostly perpendicular to c, with 55% of its kinetic energy on Te and 45% on Zn. Under 40 cm⁻¹ the fit can be off by tens of cm⁻¹, and can hide a weak instability.", "A separate calculation of its harmonic spectrum, by frozen waves, found no imaginary mode at its own wavevectors.", "The remaining notes are on the crystal's structure and ground state.", "The crystal's relaxation began in space group P3_121 with 6 atoms in the primitive cell, and ended within 0.03 Å of the higher symmetry of space group P6_422.", "The crystal lies 141 meV per atom above another structure of this formula, a measured one (COD 1540181) in space group F-43m."]}, "run_times": {"this_property": ["Drawing of randomly displaced supercells: 2 s on 4 vCPUs (Intel Xeon).", "r²SCAN+rVV10 single point, 72 runs: from 7 s (30 atoms, 8 k-points) to 23 s (30 atoms, 36 k-points) on 16 vCPUs (AMD EPYC), summing to 12 min.", "r²SCAN+rVV10 single point, 56 runs: from 15 s (24 atoms, 2×2×2 k-mesh) to 28 s (24 atoms, 12 k-points) on 4 vCPUs (AMD EPYC), summing to 18 min.", "r²SCAN DFPT permittivity and Born charges with their ground state (6 atoms, 243 k-points, further k-points of its own for the field's response): 34 s on 16 vCPUs (AMD EPYC).", "phono3py and FourPhonon, phonon Boltzmann transport with three-phonon scattering and randomly sampled four-phonon processes, after a fit of force constants to given forces (6 atoms, 2,023 three-phonon q-points): 3.0 min on 16 vCPUs (AMD EPYC).", "Together these used 5.5 vCPU-hours."]}}